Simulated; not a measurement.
{"formula": "Ba2SnO2Se2", "space_group": "I4/mmm", "property": "band gap", "method": {"name": "HSE06, without phonons or spin–orbit coupling, but for the values that name the coupling", "program": "dft"}, "notes": ["The change that spin–orbit coupling makes to the gap is from HSE06 made self-consistent with it.", "In our tests on 16 gaps under 4 eV, HSE06 with the coupling was 0.2 eV narrower than measured on average, and it can be 1 eV narrower in an ionic crystal."], "values": {"band_gap_eV": 0.98, "gap_type": "direct", "valence_top_at": "Γ", "conduction_bottom_at": "Γ", "least_direct_gap_eV": 0.98, "band_gap_with_spin_orbit_eV": 0.82, "least_direct_gap_with_spin_orbit_eV": 0.82}, "structure": {"cell": {"a": 4.44, "c": 16.037}, "sites": [["Ba", "4e", 0, 0, 0.3802], ["Sn", "2a", 0, 0, 0], ["O", "4c", 0, 0.5, 0], ["Se", "4e", 0, 0, 0.164]], "relaxed_in": "r²SCAN", "starting_structure": "a calculated one from the Alexandria database"}, "ground_state": {"method": "r²SCAN", "program": "dft", "energy_above_hull_meV_per_atom": 88, "band_gap_eV": 0.49, "band_gap_with_spin_orbit_eV": 0.35, "magnetic_order": "none"}, "notes_on_the_results": {"on_the_method": {"known_error": "In our tests on 27 semiconductors to which it gave under 1 eV, HSE06 missed the measured gap by 0.2 eV on average."}}, "run_times": {"this_property": ["HSE06 single point with band energies (7 atoms, 147 k-points, bands at 4 k-points): 26 s on 16 vCPUs (AMD EPYC).", "HSE06 single point (7 atoms, 25 k-points): 5 s on 16 vCPUs (AMD EPYC).", "HSE06+SOC single point (7 atoms, 25 k-points): 23 s on 16 vCPUs (AMD EPYC).", "Together these used 14 vCPU-minutes."]}}